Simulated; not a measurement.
{"formula": "Rb3K2CuSb2", "space_group": "R-3m", "property": "spin–orbit splittings at the band edges", "method": {"name": "r²SCAN with spin–orbit coupling", "program": "dft", "known_error": "In our tests on 11 semiconductors with no atom heavier than tellurium, r²SCAN's split-off energies were typically 5% under the measured ones (in Carrier and Wei, arXiv:cond-mat/0403409), while its gaps are usually too narrow, and its spin splittings have had only one test against measurement (Sakano et al., arXiv:1205.3005)."}, "notes": ["The bands, and so the gap, were made self-consistent with spin–orbit coupling, with no atom moved.", "The crystal has an inversion, which with time reversal keeps every level twofold, so no band's spins are split.", "Coordinates of k are in the reciprocal axes of the conventional cell.", "The remaining notes are on the crystal's structure and ground state.", "The gap in r²SCAN+rVV10 is typically 20 to 30% too narrow, by our tests.", "With spin–orbit coupling a gap in r²SCAN+rVV10 is usually too narrow, so it needn't be nearer the real one than the gap without."], "values": {"r²SCAN_gap_without_the_coupling_eV": 1.4, "r²SCAN_gap_with_the_coupling_eV": 1.26, "valence_top_at": "zone-boundary point k = (0, 0, 1.5)", "conduction_bottom_at": "Γ", "valence_spin_splitting_meV": 0, "valence_spin_splitting_coefficient_α_eV_Å": 0, "conduction_spin_splitting_meV": 0, "conduction_spin_splitting_coefficient_α_eV_Å": 0}, "structure": {"cell": {"a": 6.015, "c": 28.089}, "sites": [["Rb", "3a", 0, 0, 0], ["Rb", "6c", 0, 0, 0.1398], ["K", "6c", 0, 0, 0.2843], ["Cu", "3b", 0, 0, 0.5], ["Sb", "6c", 0, 0, 0.4117]], "relaxed_in": "r²SCAN+rVV10", "starting_structure": "a calculated one from the Open Quantum Materials Database"}, "ground_state": {"method": "r²SCAN+rVV10", "program": "dft", "energy_above_hull_meV_per_atom": 0, "magnetic_order": "none"}, "notes_on_the_results": {"notes": ["Without the coupling, neither edge is a threefold level that lies clear of the other bands, so no split-off energy is given."]}, "run_times": {"this_property": ["r²SCAN single point, 2 runs (8 atoms): 7 s (196 k-points) and 9 s (32 k-points) on 4 vCPUs.", "r²SCAN single point with band energies, 2 runs (8 atoms, 32 k-points): 7 s (bands at 6 k-points) and 8 s (bands at 39 k-points) on 4 vCPUs.", "r²SCAN+SOC single point with band energies (8 atoms, 32 k-points, with a search for the band edges over many further k-points): 9 s on 16 vCPUs (Intel Xeon).", "Together these used 4.5 vCPU-minutes."]}}